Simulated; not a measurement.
{"formula": "Sc2O3", "space_group": "Ia-3", "property": "a dopant's or impurity's charge states, levels and formation energy", "of": {"defect": "Ge on Sc's site", "site": ["Sc", "8a", 0, 0, 0]}, "series": ["Guests on Sc's site in Sc2O3 (Ia-3)", "Ge on Sc's site in different crystals"], "results": {"r²SCAN": {"method": {"name": "r²SCAN supercell at one k-point, searched from several starting structures in PBEsol, corrected for its size, and set against HSE06's band edges, with the energies of the states that are stable or nearly so from a larger supercell of 160 atoms", "program": "VASP 6.6.1 for the supercells and the alignment of the band edges, and our DFT code for the host's permittivities, gap in HSE06 and competing phases, with our own scripts for the search, the relaxations and the size correction", "known_error": "As it's run here, 16 levels of single donors were 0.12 eV from measured ones on average, or 39% of their mean depth. It gave no value for 4 more, which may be the harder ones. The tests of the method as it's run here weren't blind: the calculation, and our rules for which values count, were refined after results on those cases had been seen, though nothing was fitted to them. With earlier builds and no larger supercell, a blind test missed our pass mark on 20 donors, whose depths were 0.15 eV from measured ones on average (75% of the mean depth). Formation energies were checked only for 8 interstitial 3d metals in Si, and were 0.43 eV (16%) from measured ones on average, and mostly too low.", "formation_energies": "They are VASP's, all raised by 0.11 eV, which is our DFT code's difference from it on single points at a charge of +1, each with its own elements. That is because VASP's PAW files here are lighter."}, "values": {"host_band_gap_in_HSE06_eV": 5.69, "stable_charges": [1, -1], "transition_levels": [{"charges": "+1/-1", "above_valence_band_eV": 4.14, "below_conduction_band_eV": 1.56}], "formation_energy_with_fermi_level_at_valence_band_top_eV": {"+1": -2.6, "0": 2.0, "-1": 5.67}, "formation_energy_with_fermi_level_in_mid_gap_eV": 0.24, "growth_for_these_energies": {"favours_the_defect": "most", "chemical_potentials_from_elements_at_0_K_eV": {"Ge": 0.0, "Sc": -5.41}, "in_equilibrium_with": ["elemental Ge", "solid Sc₂GeO₅ from the Materials Project"]}, "capture_of_a_carrier": {"charge_before": -1, "captures": "hole", "zero_phonon_line_eV": 3.67, "relaxation_energy_eV": 1.38, "mean_phonon_energy_meV": 52, "huang_rhys_factor": 26.5, "classical_barrier_to_nonradiative_capture_eV": 0.94, "emission_peak_if_radiative_eV": 2.28, "emission_width_at_300_K_eV": 0.72}}, "bader_charges": {"method": "Bader's partition of r²SCAN's density in our DFT code, on VASP's structures and spins, in units of e. They are usually much smaller than formal charges.", "by_the_cell's_charge": {"+1": {"guest": 2.51, "atom_that_it_replaces": 2.1, "nearest_neighbours": [{"element": "O", "count": 6, "mean_charge": -1.37, "in_the_perfect_crystal": -1.4}]}, "−1": {"guest": 1.35, "atom_that_it_replaces": 2.1, "nearest_neighbours": [{"element": "O", "count": 6, "mean_charge": -1.36, "in_the_perfect_crystal": -1.4}]}}}, "second_code": {"method": "Our DFT code repeated the stable states in r²SCAN as single points on VASP's structures and spins, with its own PAW files and its own energies of the elements. It then searched each for a lower electronic state, with the spin free and the atoms held. The structures, the band edges, any change in a larger supercell and any hydrogen-like estimate are taken from the first calculation, so those aren't checked.", "levels_above_valence_band": {"(+1/−1)": {"VASP_eV": 4.14, "dft_eV": 4.12, "difference_as_percent_of_the_gap": -0.3}}, "formation_energy_from_the_elements_in_mid_gap": {"VASP_eV": 5.54, "dft_eV": 5.65, "difference_as_percent": 2.0}, "search_by_charge": {"+1": "It found no state more than 0.05 eV lower.", "−1": "It found no state more than 0.05 eV lower."}}, "g0w0": {"method": "Our DFT code ran G₀W₀ from r²SCAN, without spin–orbit coupling, on the host's own cell, with a k-mesh of 2×2×2, and on the defect's closed shells, with the supercell's 80 sites and one k-point. A closed shell's quasiparticle gives the level with the atoms held, and our own code corrects that for the cell's size, taking its charge as a point. VASP's energy of the relaxation that follows is added where an electron leaves, and subtracted where one arrives. A level that takes several electrons at once is the mean of its steps. These levels weren't converged in the cell's size or checked against measurements, and a d or f level can depend strongly on the functional from which G₀W₀ starts.", "host's_gap_eV": 6.34, "levels": {"(+1/−1)": {"r²SCAN's_level_as_percent_of_HSE06's_gap": 73, "G₀W₀'s_level_above_its_valence_band_eV": 4.57, "as_percent_of_its_gap": 72, "steps": [{"from_charge": 1, "to_charge": 0, "G₀W₀'s_level_with_the_atoms_held_eV": 5.81, "r²SCAN's_relaxation_energy_eV": 0.55, "change_in_a_larger_supercell_eV": 0.02}, {"from_charge": -1, "to_charge": 0, "G₀W₀'s_level_with_the_atoms_held_eV": 2.47, "r²SCAN's_relaxation_energy_eV": 1.38}]}}}}, "HSE06": {"method": {"name": "HSE06 supercell at one k-point, with the atoms relaxed from where r²SCAN left them after a search in PBEsol, and corrected for its size, with r²SCAN's changes of energy in a larger supercell of 160 atoms", "program": "Our DFT code, after the semilocal runs in VASP 6.6.1, with our own scripts for the search, the relaxations and the size correction", "known_error": "As it's run here, 19 levels of single donors were 0.10 eV from measured ones on average, or 32% of their mean depth. It gave no value for 1 more, which may be the harder ones. The tests of the method as it's run here weren't blind: the calculation, and our rules for which values count, were refined after results on those cases had been seen, though nothing was fitted to them. With an earlier build of VASP, no larger supercell and the atoms held, a blind test missed our pass mark on 20 donors, whose depths were 0.13 eV from measured ones on average (59% of the mean depth)."}, "values": {"host_band_gap_eV": 5.71, "stable_charges": [1, -1], "transition_levels": [{"charges": "+1/-1", "above_valence_band_eV": 4.2, "below_conduction_band_eV": 1.51}]}}, "DD-RSH-CAM": {"method": {"name": "DD-RSH-CAM supercell at one k-point, with the atoms relaxed from where r²SCAN left them after a search in PBEsol, and corrected for its size, with r²SCAN's changes of energy in a larger supercell of 160 atoms", "program": "Our DFT code, after the semilocal runs in VASP 6.6.1, with our own scripts for the search, the relaxations and the size correction", "known_error": "As it's run here, 20 levels of single donors were 0.15 eV from measured ones on average, or 50% of their mean depth, and mostly too deep. The tests of the method as it's run here weren't blind: the calculation, and our rules for which values count, were refined after results on those cases had been seen, though nothing was fitted to them. With an earlier build of VASP, no larger supercell and the atoms held, a blind test missed our pass mark on 17 donors, whose depths were 0.19 eV from measured ones on average (79% of the mean depth)."}, "values": {"host_band_gap_eV": 7.28, "stable_charges": [1, -1], "transition_levels": [{"charges": "+1/-1", "above_valence_band_eV": 5.21, "below_conduction_band_eV": 2.07}]}}}, "agreement": "The functionals r²SCAN, HSE06 and DD-RSH-CAM agree that this defect can turn positive (a donor level) or negative (an acceptor level), and that it is stable at a charge of +1 and −1. A level counts here however deep it is, and needn't dope the crystal. The one level that can be compared is (+1/−1): r²SCAN, HSE06 and DD-RSH-CAM put it 73%, 74% and 72% of the way up their gaps, and differ by 2% of the gap. These results aren't independent: the hybrids start from r²SCAN's structures and spins, or from each other's, and try no other charge, and r²SCAN takes HSE06's band edges.", "formation_energy_from_the_elements_in_mid_gap": {"about": "The guest comes from its element at 0 K, and any atom that it replaces returns to its own, so no compound limits their chemical potentials. The Fermi level is in the middle of HSE06's gap, and each method has its own lowest charge there. The elements have r²SCAN's structures and magnetic orders in each method, but for weak moments and moves worth under 0.05 eV, and any change that r²SCAN found in a larger supercell is added in each. Unless it's noted otherwise, the r²SCAN and rev-vdW-DF2 values are VASP's, shifted by our DFT code's difference from it on single points in r²SCAN. The HSE06 value comes from the same code and supercells as its levels, with no dispersion forces. The rev-vdW-DF2 value comes from single points in VASP on r²SCAN's structures and spins, at each charge within 0.5 eV of the lowest in r²SCAN. HSE06's and rev-vdW-DF2's formation energies haven't been checked against measurements. HSE06's value rests on elemental Sc, and a hybrid is poorly suited to a metal with partly filled d bands.", "r²SCAN": {"program": "VASP, shifted towards our DFT code", "charge": 1, "energy_eV": 5.65}, "HSE06": {"program": "our DFT code", "charge": 1, "energy_eV": 5.58, "by_charge_with_fermi_level_at_valence_band_top_eV": {"+1": 2.72, "−1": 11.13}}, "rev-vdW-DF2": {"program": "VASP, shifted towards our DFT code", "charge": 1, "energy_eV": 5.64}, "agreement": {"on_the_sign": "they agree", "spread_eV": 0.07, "spread_as_percent_of_the_mean_size": 1}}, "explaining_quantities": {"about": "These are for the first supercell, and the charges that came out stable, except those whose energy is only an estimate. Each functional relaxes from the last one's structure, and stops once it's predicted to gain under 8 meV more (16 in r²SCAN, after its first step), so distances may be a few hundredths of an Å off its own minimum, or still the last one's. One k-point can split bonds that should be equal, by as much as 6% for a soft centre in a narrow gap, and so a splitting of that size doesn't show a real distortion. A guest's move off its site may be false too. Orbitals are Kohn–Sham ones at the supercell's one k-point, which misses the band edges, and count from that functional's own valence-band top with no correction for the cell's charge, so they aren't transition levels. The nearest atoms needn't all be bonded.", "host_band_edges_on_r²SCAN's_structure_with_the_mean_potentials_aligned": {"r²SCAN": {"valence_band_top_eV": 0.0, "conduction_band_bottom_eV": 4.45}, "HSE06": {"valence_band_top_eV": -0.68, "conduction_band_bottom_eV": 5.02}}, "host_static_permittivity_in_r²SCAN_principal_values": [15.6, 15.6, 15.6], "r²SCAN": {"moments_and_shares": "within VASP's atomic spheres", "nearest_atoms_of_the_replaced_atom_Å": {"O": [2.12, 2.12, 2.12, 2.12, 2.12, 2.12]}, "by_charge": {"+1": {"nearest_atoms_Å": {"O": [1.94, 1.94, 1.94, 1.94, 1.94, 1.94]}, "guest_off_its_site_Å": 0.0, "largest_move_of_a_host_atom_Å": 0.2, "the_cell's_moment_μB": 0, "highest_filled_orbital": {"eV": -0.1, "percent_on_the_guest": 0}, "lowest_empty_orbital": {"eV": 4.25, "percent_on_the_guest": 15}}, "-1": {"no_atom_moved_in_this_functional": true, "nearest_atoms_Å": {"O": [2.25, 2.25, 2.26, 2.27, 2.27, 2.28]}, "guest_off_its_site_Å": 0.01, "largest_move_of_a_host_atom_Å": 0.17, "the_cell's_moment_μB": 0, "highest_filled_orbital": {"eV": 2.06, "percent_on_the_guest": 35}, "lowest_empty_orbital": {"eV": 4.7, "percent_on_the_guest": 0}}}}, "HSE06": {"moments_and_shares": "Hirshfeld's and Voronoi's, in our DFT code", "nearest_atoms_of_the_replaced_atom_Å": {"O": [2.12, 2.12, 2.12, 2.12, 2.12, 2.12]}, "by_charge": {"+1": {"nearest_atoms_Å": {"O": [1.94, 1.94, 1.94, 1.94, 1.94, 1.94]}, "guest_off_its_site_Å": 0.0, "largest_move_of_a_host_atom_Å": 0.2, "the_cell's_moment_μB": 0, "highest_filled_orbital": {"eV": -0.11, "percent_on_the_guest": 0}, "lowest_empty_orbital": {"eV": 5.49, "percent_on_the_guest": 11}}, "-1": {"nearest_atoms_Å": {"O": [2.25, 2.26, 2.27, 2.28, 2.28, 2.29]}, "guest_off_its_site_Å": 0.01, "largest_move_of_a_host_atom_Å": 0.18, "the_cell's_moment_μB": 0, "highest_filled_orbital": {"eV": 2.27, "percent_on_the_guest": 31}, "lowest_empty_orbital": {"eV": 5.96, "percent_on_the_guest": 1}}}}, "DD-RSH-CAM": {"moments_and_shares": "Hirshfeld's and Voronoi's, in our DFT code", "nearest_atoms_of_the_replaced_atom_Å": {"O": [2.12, 2.12, 2.12, 2.12, 2.12, 2.12]}, "by_charge": {"+1": {"nearest_atoms_Å": {"O": [1.93, 1.93, 1.93, 1.93, 1.93, 1.93]}, "guest_off_its_site_Å": 0.0, "largest_move_of_a_host_atom_Å": 0.21, "the_cell's_moment_μB": 0, "highest_filled_orbital": {"eV": -0.12, "percent_on_the_guest": 0}, "lowest_empty_orbital": {"eV": 6.94, "percent_on_the_guest": 10}}, "-1": {"nearest_atoms_Å": {"O": [2.26, 2.27, 2.28, 2.28, 2.29, 2.3]}, "guest_off_its_site_Å": 0.01, "largest_move_of_a_host_atom_Å": 0.19, "the_cell's_moment_μB": 0, "highest_filled_orbital": {"eV": 2.63, "percent_on_the_guest": 33}, "lowest_empty_orbital": {"eV": 7.49, "percent_on_the_guest": 4}}}}}, "structure": {"host": {"relaxed_in": "r²SCAN", "relaxed_by": "our DFT code", "cell": {"a": 9.834}, "sites": [["Sc", "8a", 0, 0, 0], ["Sc", "24d", 0.2859, 0, 0.25], ["O", "48e", 0.0955, 0.1415, 0.6312]], "starting_structure": "a measured one from the Crystallography Open Database"}, "defect_in_r²SCAN": {"supercell_vectors_Å": [[0.0, 0.0, -9.834], [0.0, 9.834, 0.0], [9.834, 0.0, 0.0]], "the_16_nearest_atoms_from_the_guest_by_charge_Å": {"+1": [["O", 1.28, 1.22, -0.8], ["O", -0.8, 1.28, 1.22], ["O", -1.22, 0.79, -1.28], ["O", 1.22, -0.8, 1.28], ["O", 0.79, -1.28, -1.22], ["O", -1.28, -1.22, 0.79], ["Sc", -2.08, -0.02, 2.45], ["Sc", 0.02, -2.45, 2.08], ["Sc", -0.02, 2.45, -2.08], ["Sc", 2.08, 0.02, -2.45], ["Sc", -2.45, 2.08, 0.02], ["Sc", 2.45, -2.08, -0.02], ["Sc", 2.45, 2.8, 0.03], ["Sc", 2.8, 0.03, 2.45], ["Sc", 0.03, 2.45, 2.8], ["Sc", -2.8, -0.03, -2.46]], "-1": [["O", -1.34, 1.04, -1.48], ["O", -1.48, -1.35, 1.04], ["O", 1.04, -1.48, -1.34], ["O", -1.06, 1.48, 1.34], ["O", 1.49, 1.34, -1.07], ["O", 1.35, -1.08, 1.49], ["Sc", 0.02, 2.45, -2.13], ["Sc", -2.13, 0.01, 2.46], ["Sc", -2.47, 2.12, -0.02], ["Sc", 2.12, -0.03, -2.47], ["Sc", 2.46, -2.14, 0.01], ["Sc", -0.02, -2.47, 2.12], ["Sc", -0.02, 2.45, 2.81], ["Sc", 2.46, 2.8, -0.02], ["Sc", 2.81, -0.03, 2.45], ["Sc", -2.81, 0.01, -2.46]]}}}, "notes": {"on all the methods": ["Charges from +1 to −1 were calculated, in a supercell of 80 atoms whose images lie 9.8 Å apart. There, at one mean-value k-point, away from Γ, VASP relaxed 38 defect structures with PBEsol, and then, with r²SCAN, the best at each charge that the defect held. A relaxation stops, often at its first step in the second functional, once it is predicted to gain under 4 meV more in the first or 8 meV in the second (16 after its first step), and that gain is counted. One that runs out of steps may have up to 50 meV left. The size correction (after Kumagai and Oba) uses a static permittivity of 15.6. Of the structures in PBEsol, 12 began from random distortions on the reported site, at charges of +1, 0 and −1. Where PBEsol left other forms near the best there, the lowest few were relaxed in r²SCAN too. Last, two in PBEsol began from the best structure of a nearby charge. That stage found no clearly lower state that is counted. Each of two sites of Sc had its own search through the charges. The numbers here are for the site Sc1, on which the defect costs least in r²SCAN, to within 0.05 eV, at a charge of −1.", "The levels on the other site are only for information, and are from r²SCAN's energies in the first supercell, counted from HSE06's valence-band top. On Sc2 it costs 0.27 eV more in mid-gap, and has (+1/−1) at 4.07 eV.", "Only the nearest neighbours are listed, so longer bonds may be left out.", "An element's sites are numbered in the order in which the structure lists them.", "Every value leaves out spin–orbit coupling, which in r²SCAN hardly changes the host's gap.", "The host was relaxed with its symmetry kept. On a coarser k-mesh that both codes took, VASP's gap with the supercell's PAW files differs from our DFT code's in HSE06 by −0.010 eV (−0.2%), and in DD-RSH-CAM by +0.015 eV (+0.2%).", "DD-RSH-CAM's share of exact exchange comes from the electronic permittivity in r²SCAN, and wasn't made self-consistent. Fitted to the screening in the random-phase approximation on r²SCAN's bands, its inverse range is 1.45 Å⁻¹.", "The search can still miss a lower structure. In 91 settled defects of a random sample, twelve further random starting structures at each charge that they held lowered the least energy at some Fermi level by over 0.1 eV in 11, in r²SCAN's first supercell. The median of those falls was 0.4 eV (17% of the gap), and the largest 1.9 eV. Counting unstable charges too, 27 of 424 states fell by over 0.1 eV. This record's values include no such further random structures.", "To scale any error here, 0.1 eV is 1.8% of this crystal's gap in HSE06. The tests and other runs of ours that the methods' notes cite mostly used earlier builds of the programs."], "on r²SCAN": ["Aligned by the mean electrostatic potential, HSE06's valence-band top lies 0.68 eV below r²SCAN's, and its conduction-band bottom 0.57 eV above r²SCAN's, whose gap is 4.45 eV with the supercell's settings. Unless it is said below, a deep level stays put while those edges move, so its depth changes by that edge's shift.", "With r²SCAN, VASP also relaxed the states that are stable or nearly so in a larger supercell, of 160 atoms whose images lie 13.9 Å apart, and corrected them likewise. That changed their energies by −0.01 eV at +1, 0.00 eV at 0 and 0.00 eV at −1. The results include those changes, while the structures and the relaxation that follows a capture are the first cell's. Any other charge takes the change of the nearest one that was repeated. Counting from the valence-band top, the first cell alone gave (+1/−1) at 4.13 eV.", "The level (+1/−1) takes more than one electron at once (negative U), and there the charge 0 lies 0.47 eV higher.", "At a charge of +1, it has 6 O at 1.94 Å, where Sc had 6 O at 2.12 Å. At a charge of −1, it has 6 O at 2.25 to 2.28 Å, where Sc had 6 O at 2.12 Å.", "At a charge of −1 the defect can capture a hole from the valence-band top, which frees 3.67 eV. The atoms then move, by 2.3 amu^½ Å in mass-weighted distance, and give 1.38 eV to phonons, so the emission peaks at 2.28 eV. Of that relaxation, 0.31 eV is the correction for the cell's size, mostly for the ions' polarisation beyond it. The motion and its forces are only those within the cell. By the forces that set off that motion, the phonons' mean energy is 52 meV, and so the Huang–Rhys factor is 26. That makes the band 0.63 eV wide at half its height in the cold, and 0.72 eV at 300 K. The two states' parabolas cross 0.94 eV up, which is the classical barrier to capture without light. Any error in HSE06's gap passes into these energies. This capture is at the level (0/−1), 3.67 eV above the valence-band top and 2.03 eV below the conduction-band bottom. That isn't among the levels above, since the state at a charge of 0 misses being stable by 0.47 eV where it comes nearest. In that state, with one unpaired electron and 37% of the atoms' spin on one Ge, it has 6 O at 2.07 Å, where Sc had 6 O at 2.12 Å. Stiff modes rule the phonons' mean energy, so the Huang–Rhys factor is a lower bound. The hole is taken from its band's edge, though by this method it first traps itself in this crystal, by 0.43 eV, which would lower the zero-phonon line by as much. In our tests of an earlier version of this method in GaN, emission peaks were 0.15 to 0.9 eV too low, or 4 to 26% of its gap.", "O₂ is taken as no richer than at 1000 K and 1 bar, and all else is at 0 K. With the Fermi level less than 2.60 eV above the valence-band top, or less than 0.03 eV below the conduction-band bottom, its energy is below zero, so it would form until it had pushed the Fermi level back.", "HSE06 often makes so wide a gap too narrow, by a few tenths of an eV or, in the widest, by over 2 eV, so levels may lie further from one edge or both than is given, and one just inside the true gap may be missed. The edges' error also passes into the formation energies of charged states, and of those with a shallow or localised carrier.", "The chemical potentials rest on energies at 0 K in r²SCAN, by our DFT code, of the elements, the host and any competing phases, each relaxed within its symmetry and searched for lower magnetic states in small cells. Those phases were picked from lists of known and predicted crystals by earlier calculations and learned potentials' estimates, so one may have been missed. Unmeasured cells that seem to be only the host with a little of the guest weren't counted."], "on HSE06": ["Our DFT code then relaxed the perfect cell and three of the defect's structures in HSE06, on the same lattice. The perfect cell's atoms moved by up to 0.01 Å, which gained 0.01 eV, and the defect's structures were given the same moves beforehand. The valence-band top and the gap of 5.71 eV are HSE06's by our DFT code for the crystal's own cell, whose atoms were relaxed likewise, but on a k-mesh and with its symmetry kept. That widened the gap by 0.02 eV.", "At each structure's end our DFT code searched for a lower electronic state, with the net spin free. The atoms were held in that search, so it can miss a state that is lower only once they have moved. For the states that count it found none more than 0.03 eV lower.", "With r²SCAN, VASP also relaxed the states that are stable or nearly so in a larger supercell, of 160 atoms whose images lie 13.9 Å apart, and corrected them likewise. That changed their energies by −0.01 eV at +1, 0.00 eV at 0 and 0.00 eV at −1. HSE06 wasn't run in that cell, and its energies at those charges are given the same changes. Any other charge takes the change of the nearest one that was repeated.", "As the Fermi level rises through the gap, the defect's charge goes from +1 to −1. (+1/−1) lies 4.20 eV above the valence-band top and 1.51 eV below the conduction-band bottom. It takes more than one electron at once (negative U), and there the charge 0 lies 0.61 eV higher.", "Counting from the valence-band top, the study from r²SCAN's energies, in HSE06's gap of 5.69 eV on r²SCAN's structure, has (+1/−1) at 4.14 eV.", "At a charge of +1, it has 6 O at 1.94 Å, where Sc had 6 O at 2.12 Å. At a charge of −1, it has 6 O at 2.25 to 2.29 Å, where Sc had 6 O at 2.12 Å.", "The defect's own relaxation in HSE06 gained 0.01 eV at +1, 0.01 eV at 0 and 0.01 eV at −1.", "HSE06 often makes so wide a gap too narrow, by a few tenths of an eV or, in the widest, by over 2 eV, so levels may lie further from one edge or both than is given, and one just inside the true gap may be missed."], "on DD-RSH-CAM": ["Our DFT code then relaxed the perfect cell and three of the defect's structures in DD-RSH-CAM, on the same lattice. The perfect cell's atoms moved by up to 0.01 Å, which gained 0.05 eV, and the defect's structures were given the same moves beforehand. The valence-band top and the gap of 7.28 eV are DD-RSH-CAM's by our DFT code for the crystal's own cell, whose atoms were relaxed likewise, but on a k-mesh and with its symmetry kept. That widened the gap by 0.05 eV. DD-RSH-CAM's share of exact exchange falls from 100% at short range to 24% at long range, which is the inverse of the crystal's electronic permittivity, and is half way between at 0.3 Å.", "At each structure's end our DFT code searched for a lower electronic state, with the net spin free. The atoms were held in that search, so it can miss a state that is lower only once they have moved. For the states that count it found none more than 0.03 eV lower.", "With r²SCAN, VASP also relaxed the states that are stable or nearly so in a larger supercell, of 160 atoms whose images lie 13.9 Å apart, and corrected them likewise. That changed their energies by −0.01 eV at +1, 0.00 eV at 0 and 0.00 eV at −1. DD-RSH-CAM wasn't run in that cell, and its energies at those charges are given the same changes. Any other charge takes the change of the nearest one that was repeated.", "As the Fermi level rises through the gap, the defect's charge goes from +1 to −1. (+1/−1) lies 5.21 eV above the valence-band top and 2.07 eV below the conduction-band bottom. It takes more than one electron at once (negative U), and there the charge 0 lies 0.69 eV higher.", "Counting from the valence-band top, the study from r²SCAN's energies, in HSE06's gap of 5.7 eV, has (+1/−1) at 4.14 eV. That puts (+1/−1) 1.56 eV below HSE06's conduction-band bottom.", "At a charge of +1, it has 6 O at 1.93 Å, where Sc had 6 O at 2.12 Å. At a charge of −1, it has 6 O at 2.26 to 2.30 Å, where Sc had 6 O at 2.12 Å.", "The defect's own relaxation in DD-RSH-CAM gained 0.02 eV at +1, 0.02 eV at 0 and 0.01 eV at −1.", "In our tests on oxides of Zn, Cd or main-group metals, DD-RSH-CAM's gap was usually wider than the measured one, in nine of them by 0.7 eV on average. So this gap may be too wide, and levels may lie nearer one edge or both than is given."]}, "run_times": ["HSE06 single point, with a search for lower states, in our DFT code (80 atoms): 18 s on one H200.", "HSE06 relaxation, with a search for lower states, in our DFT code (80 atoms): 15 s on one H200.", "HSE06 band edges of the host in our DFT code (40 atoms): 44 s on 16 vCPUs (AMD EPYC).", "HSE06 relaxation of the host's own cell in our DFT code (40 atoms): 368 s on 8 vCPUs (Intel Xeon).", "HSE06 band edges of the host in our DFT code (40 atoms): 79 s on 8 vCPUs (AMD EPYC).", "HSE06 relaxation, with a search for lower states, in our DFT code, 3 runs (80 atoms): 476 to 1,466 s each on 8 vCPUs (AMD EPYC, Intel Xeon).", "DD-RSH-CAM single point, with a search for lower states, in our DFT code (80 atoms): 509 s on 8 vCPUs (AMD EPYC).", "DD-RSH-CAM relaxation, with a search for lower states, in our DFT code, 4 runs (80 atoms): 453 to 2,304 s each on 8 vCPUs (AMD EPYC, Intel Xeon).", "DD-RSH-CAM band edges of the host in our DFT code, 2 runs (40 atoms): 67 to 193 s each on 16 vCPUs (AMD EPYC, Intel Xeon).", "DD-RSH-CAM relaxation of the host's own cell in our DFT code (40 atoms): 847 s on 8 vCPUs (Intel Xeon).", "HSE06 single point of a reference in our DFT code, 2 runs (2 atoms): 20 to 34 s each on 8 vCPUs (AMD EPYC).", "r²SCAN single point, with a search for lower states, in our DFT code, 3 runs (80 atoms): 55 to 62 s each on 8 vCPUs (AMD EPYC, Intel Xeon).", "r²SCAN single point of a reference in our DFT code, 2 runs (2 atoms): 4 to 11 s each on 8 vCPUs (AMD EPYC).", "G₀W₀ of the host in our DFT code (40 atoms): 17 s on 16 vCPUs (AMD EPYC).", "G₀W₀ of a doped supercell in our DFT code, 2 runs (80 atoms): 110 to 116 s each on 16 vCPUs (Intel Xeon)."]}